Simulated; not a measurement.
{"formula": "NiPd5P", "space_group": "P4/mmm", "property": "plasma frequency and Fermi velocity", "method": {"name": "r²SCAN", "program": "The DFT code and BoltzTraP2 26.3.1", "known_error": "In our tests on 28 metals, its plasma frequencies missed the measured ones by 13% in the median and were mostly too high, most of all in the magnets Fe and FeSn, at 1.7 and 2.6 times the measured."}, "notes": ["BoltzTraP2 interpolated the bands from 455 irreducible k-points. The sums over the Fermi surface are at 300 K, without spin–orbit coupling, averaged over magnetic domains. The plasma frequency is Drude's, unscreened. All electrons are taken to have one mean free path λ, which isn't calculated. Correlations that make electrons heavier are left out.", "These are the figures of the magnetic order that is given, and can change much with that order.", "The remaining notes are on the crystal's structure and ground state.", "r²SCAN can give a metal moments that are too large, or that the real one lacks, and can choose the wrong order."], "caution": "The crystal's structure or ground state is in some doubt; see the notes after the results.", "values": {"plasma_frequency_eV": 3.34, "rms_fermi_velocity_1e5_m_per_s": 4.21, "resistivity_times_mean_free_path_1e-16_ohm_m2": 20.3, "lowest_plasma_frequency_eV": 3.33, "highest_plasma_frequency_eV": 3.34, "resistivity_times_mean_free_path_along_best_axis_1e-16_ohm_m2": 19.9, "resistivity_times_mean_free_path_along_worst_axis_1e-16_ohm_m2": 20.5}, "structure": {"cell": {"a": 3.889, "c": 6.742}, "sites": [["Ni", "1a", 0, 0, 0], ["Pd", "1c", 0.5, 0.5, 0], ["Pd", "4i", 0, 0.5, 0.2902], ["P", "1d", 0.5, 0.5, 0.5]], "relaxed_in": "r²SCAN", "starting_structure": "a calculated one from the Open Quantum Materials Database"}, "ground_state": {"method": "r²SCAN", "program": "dft", "energy_above_hull_meV_per_atom": 44, "magnetic_order": "antiferromagnetic"}, "notes_on_the_results": {"notes": ["The plasma frequency is 3.34 eV in the ab plane and 3.33 along c, with a root mean square of 3.34. On their own k-mesh, these sums have 0.35 states per eV and atom at the Fermi level.", "The resistivity times λ is 20.5 × 10⁻¹⁶ Ω m² in the ab plane and 19.9 along c, with a harmonic mean of 20.3.", "The remaining notes are on the crystal's structure and ground state.", "In its magnetic order, a distortion strains the crystal by up to 0.8% and shifts atoms by up to 0.01 Å, which is averaged out in the structure that is given."]}, "run_times": {"this_property": ["r²SCAN single point with band energies, 6 runs (14 atoms, 480 k-points, spin-polarised): from 50 s (bands at 73 k-points) to 86 s (bands at 320 k-points) on 16 vCPUs, summing to 6.5 min.", "BoltzTraP2, band interpolation and Boltzmann transport, 3 runs (14 atoms, 20 bands): from 5 s (73 irreducible k-points) to 8 s (455 irreducible k-points) on 4 vCPUs (AMD EPYC), summing to 18 s.", "Together these used 1.7 vCPU-hours."]}}